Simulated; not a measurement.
{"property": "core-level binding energies and their shifts (XPS)", "surface": "bare cubic TaN(100), distorted", "species": "MeSH (methanethiol), adsorbed whole. Its S is bonded to 1 Ta of the surface.", "series": ["Core levels after adsorption of H2S and the thiols, RSH, on bare cubic TaN(100), distorted, changing the group R", "Core levels after adsorption of MeSH on the bare (100) faces of cubic nitrides and carbides, changing the compound"], "slab": "The slab was cut from the bulk crystal, with 3 atomic layers. The lowest is held at the bulk's places. The best arrangements from annealing with the learned potential PET-MAD-S were at most 0.01 eV lower in DFT. Here its cell has 48 Ta, 48 N, C, S and 4 H in all, on 1.54 nm², which makes 0.65 of the added species per nm². Real cubic TaN has vacancies. This perfect, thin slab distorts, which lifts one top N in four and lowers the energy by about 0.17 eV for each top Ta. That pattern is this cell's, not a measured one, and an adsorbate can change it. The clean face is metastable, as a rearranged form of a slab of 64 atoms lies about 0.9 eV lower in r²SCAN+rVV10.", "definition": "A binding energy is the energy that takes one electron out of that atom's core shell, with the other electrons relaxed and the nuclei held, as in the main line of an X-ray photoelectron spectrum (XPS). It counts from the Fermi level. For a shift from a gas, the clean face's work function is added. A shift is this line less the other, so that a positive one is a higher binding energy. Its initial-state part is the change in the depth of the shell's Kohn–Sham level without a hole, and its final-state part is the rest, which is negative where the hole is better screened. Satellites, multiplets and vibrations are left out.", "method": "Plane-wave PAW DFT in VASP 6.6.1, in r²SCAN, RPBE and PBEsol, all on that one structure, with a cutoff of 450 eV, real-space projectors, Gaussian smearing of 0.15 eV, a Γ-centred 3×3 mesh, and the Coulomb kernel cut off across the vacuum. The PAW files are Ta_pv, N_GW, C, S_GW and H. Each energy is the difference of two self-consistent total energies, with and without the hole (ΔSCF). The hole is spherical and has no spin, and the rest of the core is frozen. The runs have no spin. The electron goes to the Fermi level. Our own classical correction, for a charge and its mirror image with the calculated dipole, takes out the repulsion of the hole's periodic images. Charges are Bader's, from critic2, and count the hole's own. They're only a rough guide to a shift, since a hole makes its atom's basin swell, and the border between two atoms of one element moves easily. So a species' gain of Bader electrons overstates what the hole draws from the slab, most of all where its atom is bonded to the surface. A bond here is a distance within about 0.4 Å of the sum of two covalent radii.", "scale": "The calculation gives only differences, so each functional is made to match one measured line of each element, which no shift depends on: S 2p3/2 at 170.2 eV in H2S gas (as given by Jolly, 1980); C 1s at 290.84 eV in CH4 gas (as given by Wang and Chong, 2025); Ta 4f7/2 at 21.6 eV from the Fermi level in tantalum (as given by the X-Ray Data Booklet); N 1s at 405.52 eV in NH3 gas (as given by Jana and Herbert, 2023).", "known_errors": "Our lab check was on faces of metals, clean and with atoms or small molecules. r²SCAN missed 19 measured shifts of the substrate's own top atoms by 0.07 eV on average, or 20% of their mean size (RPBE by 0.06 eV and PBEsol by 0.06 eV), and by 0.1 at most, and had the right sign in 15 of the 15 of 0.2 eV or more. It missed 34 binding energies by 0.20 eV on average, or 0.05% (RPBE by 0.26 eV and PBEsol by 0.27 eV), and by 0.7 at most. In a change of those from one species or surface to another it missed by 0.29 eV, or 23% of the changes' mean size. That met our own marks. It had no case like this one, with such a species on this sort of substrate, so these values' errors may be larger. The scale of Ta is set in a metallic crystal, and carries over to other materials less well. On such scales r²SCAN's binding energies of gases were off from measurements by -0.1 to +0.1 eV for Sn, -1.2 to -0.3 eV for Ti, -1.1 to -0.3 eV for Cr, +0.3 to +0.4 eV for Fe and +0.2 to +0.9 eV for Co (at most 0.3%), and no other element was tested. A distance between such a line and another element's has that error too, and shifts between like compounds should be surer. On the molecules by which we chose the PAW files, r²SCAN's shifts differed on average from those of all-electron PySCF, whose whole core relaxes, by 0.29 eV for S (6%; 6 molecules; 0.05 eV in the final-state part alone), 0.05 eV for C (1%; 10 molecules; 0.03 eV in the final-state part alone), 0.19 eV for Ta (6%; 3 molecules; 0.07 eV in the final-state part alone) and 0.04 eV for N (1%; 8 molecules; 0.02 eV in the final-state part alone). In tests on Al, Cu or Ru, a line moved by 0.02 eV on average and 0.07 at most with the holes twice as far apart, at the same coverage (6 holes, in PBEsol); by 0.01 eV on average and 0.02 at most with a finer k-mesh (6 holes, in PBEsol); by 0.04 eV on average and 0.14 at most with a cutoff of 600 eV and exact projectors (6 holes, in r²SCAN). At the top of a tall species the holes' distance moved one by 0.11 eV. No thicker slab of a metal was tested. No shift of a surface species from a free molecule was checked against measurements, and such a one also has the error of the face's vacuum level. The lines are for this coverage, and include the field of the species in the other cells. In three PBEsol tests outside metals, a quarter of the coverage moved a line by 0.14 to 0.37 eV, or 14 to 27% of the species' change to the vacuum level. A line also depends on its structure: bonds 0.02 Å shorter moved one molecule's Hf 4f by 0.22 eV.", "substrate": {"about": "Its own lines are of a hole in a supercell of 128 atoms of the bulk crystal, at the slab's calculated lattice. The scales' crystals have lattices of their own, so even a pure metal's line can differ a little from the one that sets its scale.", "doubt": "Ta's levels in the clean slab's middle lie 0.8 eV higher than the bulk's, from the Fermi level in r²SCAN. So the slab is probably too thin, or too distorted, and its lines and shifts may be off by as much.", "binding_energy_eV": {"Ta 4f7/2": {"r²SCAN": 24.02, "RPBE": 23.92, "PBEsol": 23.89}, "N 1s": {"r²SCAN": 398.42, "RPBE": 398.45, "PBEsol": 398.64}}, "clean_face's_work_function_eV": {"r²SCAN": 3.28, "RPBE": 3.18, "PBEsol": 3.49}, "work_function_with_the_species_in_r²SCAN_eV": 2.9}, "lines": [{"line": "S 2p3/2", "atom": "S1", "which_is": "S in MeSH, bonded to H and C, and to Ta of the surface", "atoms_like_it_with_itself": 1, "bond_lengths_ang": {"H": [1.36], "C": [1.81], "surface Ta": [2.62]}, "height_over_the_clean_face's_outermost_heavy_atom_ang": 2.0, "binding_energy_eV": {"r²SCAN": 164.41, "RPBE": 164.32, "PBEsol": 164.33}, "shifts": [{"from": "free MeSH's S bonded to H and C", "eV": {"r²SCAN": -1.77, "RPBE": -1.95, "PBEsol": -1.68}, "initial-state_part_in_r²SCAN_eV": 1.64, "final-state_part_in_r²SCAN_eV": -3.41}], "in_r²SCAN": {"bader_charge_without_and_with_the_hole_e": [-0.05, -0.21], "species'_gain_of_bader_electrons_with_the_hole": 0.88, "correction_for_the_hole's_images_already_included_eV": 0.0}}, {"line": "C 1s", "atom": "C2", "which_is": "C in MeSH, bonded to 3 H and S", "atoms_like_it_with_itself": 1, "bond_lengths_ang": {"H": [1.09, 1.09, 1.09], "S": [1.81]}, "height_over_the_clean_face's_outermost_heavy_atom_ang": 2.6, "binding_energy_eV": {"r²SCAN": 286.21, "RPBE": 286.07, "PBEsol": 286.03}, "shifts": [{"from": "free MeSH's C bonded to 3 H and S", "eV": {"r²SCAN": -2.11, "RPBE": -2.29, "PBEsol": -2.08}, "initial-state_part_in_r²SCAN_eV": 0.87, "final-state_part_in_r²SCAN_eV": -2.98}], "in_r²SCAN": {"bader_charge_without_and_with_the_hole_e": [-0.09, -1.14], "species'_gain_of_bader_electrons_with_the_hole": 0.77, "correction_for_the_hole's_images_already_included_eV": -0.01}}, {"line": "Ta 4f7/2", "atom": "Ta3", "which_is": "surface Ta bonded to 5 N, and to S of the species", "atoms_like_it_with_itself": 1, "bond_lengths_ang": {"N": [2.19, 2.22, 2.22, 2.25, 2.29], "species S": [2.62]}, "height_over_the_clean_face's_outermost_heavy_atom_ang": -0.6, "binding_energy_eV": {"r²SCAN": 23.89, "RPBE": 23.75, "PBEsol": 23.72}, "shifts": [{"from": "the substrate's own line", "eV": {"r²SCAN": -0.14, "RPBE": -0.17, "PBEsol": -0.17}, "initial-state_part_in_r²SCAN_eV": -0.24, "final-state_part_in_r²SCAN_eV": 0.1}], "in_r²SCAN": {"bader_charge_without_and_with_the_hole_e": [1.84, 1.33], "correction_for_the_hole's_images_already_included_eV": 0.0}}], "agreement_of_the_functionals": {"shifts_whose_sign_they_agree_on": 3, "shifts_whose_sign_they_disagree_on": 0, "their_mean_span": "0.17 eV, or 13% of the shifts' mean size"}, "clean_face's_top_atoms'_binding_energies_in_r²SCAN_eV": ["Ta bonded to 5 N, 0.7 Å deep: 23.85"], "structure": {"about": "In Å, with z along the outward normal. The atoms with lines are numbered, and the rest of the species and the slab's nearest atoms follow.", "cell_ang": [[12.409, 0.0, 0.0], [0.0, 12.409, 0.0], [0.0, 0.0, 19.0]], "atoms": ["S1 0.00 0.00 0.00", "C2 -0.17 1.71 0.59", "Ta3 0.16 0.01 -2.61", "H -0.38 1.71 1.65", "H 0.79 2.19 0.40", "H -0.96 2.22 0.03", "H -1.31 -0.34 0.11", "N 1.61 -1.58 -2.19", "N 0.11 -0.21 -4.82", "N 1.71 1.58 -2.33", "N -1.44 1.58 -2.51", "N -1.50 -1.57 -2.54", "Ta 1.50 1.55 -4.65", "Ta -1.24 1.51 -4.71", "Ta 3.11 -0.11 -2.65", "Ta 1.77 -1.55 -4.61", "Ta 0.22 3.20 -2.67", "Ta 0.20 -3.12 -2.67", "Ta -1.64 -1.54 -4.71", "Ta -3.14 0.07 -2.66", "N 1.63 4.66 -1.93", "Ta -3.12 3.02 -2.66", "N -1.49 4.66 -2.53"]}, "run_times": ["the ground state of a slab in VASP, in PBEsol and then RPBE and then r²SCAN (102 atoms): 1,314 s on 16 vCPUs (AMD EPYC).", "a core hole of a slab in VASP, in PBEsol and then RPBE and then r²SCAN, 3 runs (102 atoms): 2,261 to 3,732 s each on 16 vCPUs (AMD EPYC)."]}